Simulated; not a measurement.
{"title": "C₂H₅* → C₂H₅(g), at a surface In atom on InSb(110)", "sort": "desorption of a radical", "process": "epitaxy on InSb from the vapour, or its doping, pretreatment or contamination", "equation": "C₂H₅* → C₂H₅(g)", "surface": "InSb(110): unreconstructed, and the face of cleavage rather than the usual one of growth. It is clean but for the reacting site. The site is two bonded surface atoms (In and Sb), of which the first bears C₂H₅ and the second nothing. The step takes place at the first of those two atoms. In the equation, * marks a group on the surface.", "series": [{"series": "desorption of a radical, as the crystal changes (reaction: C₂H₅* → C₂H₅(g); face: (110); cover of the other sites: none; other atom's group: nothing)", "what_changes": "the crystal", "here": "InSb, at a surface In atom"}, {"series": "desorption of a radical, as the reaction changes (crystal: InSb; face: (110); cover of the other sites: none; other atom's group: nothing; at a surface In atom)", "what_changes": "the reaction", "here": "C₂H₅* → C₂H₅(g)"}], "method": {"slab": "The slab has 5 atomic layers, and was built at the bulk's r²SCAN+rVV10 lattice constants. Its lowest layer is held, as is the underside's ending of H. The top's reconstruction and cover were chosen, and weren't tested against others. For this record DFT relaxed all but the 24 held atoms of the slab's 79 (In₃₀Sb₃₀C₂H₁₇), in a periodic cell of 13.83 by 13.04 Å at 90° (1.80 nm²) that is 27.5 Å high.", "dft": "Plane-wave PAW DFT in our DFT code, with a cutoff of 510 eV (around which the plane waves fade out), a 2×2 mesh of k-points shifted from Γ by 0.5 and 0.5 of a step, Gaussian smearing of 0.02 eV and a dipole correction. Each gas is one molecule in a box, at the same cutoff. Structures were converged on r²SCAN+rVV10's own forces, to 0.03 eV/Å unless a doubt says otherwise, by our optimiser, in which a learned potential only chooses the next point. Each energy is then a single point with a search for lower electronic states, magnetic ones included. The values in HSE06-D3(BJ), rev-vdW-DF2, RPBE and ωB97M-V are such single points on r²SCAN+rVV10's structures, and not those methods' own minima or saddles. RPBE has no dispersion term, so can put a state that dispersion binds, as it does a large adsorbed molecule, far too high.", "search": "Where a state's sites or forms were searched, that was done with the potential PET-MAD (PET-MAD-S 1.6, learned from r²SCAN without spin), with D3(BJ) added. DFT relaxed the lowest few, and its lowest is given, passing over any that were seen to have split or swapped atoms. A lower form may exist."}, "known_errors": ["Too few measurements were found to check this sort of step. Against the measured barrier to methyl's desorption from GaAs(001), whose face and coverage needn't be ours, r²SCAN+rVV10 was 0.37 eV too low (19% of its size). On the same structures the error was 0.26 eV (13%) in HSE06-D3(BJ), 0.36 eV (18%) in rev-vdW-DF2, 0.74 eV (38%) in RPBE.", "On our structures, mostly of non-metals, VASP's single points repeated 133 of r²SCAN+rVV10's barriers to 0.008 eV on average (1% of their mean size), and 159 reaction energies to 0.012 eV (1%). A finer k-mesh moved such values by under 0.01 eV on average (under 1%), and by 0.17 eV at most.", "Energies are electronic ones, extrapolated to no smearing, with no zero-point, thermal or entropy terms and no spin–orbit coupling. They hold for this slab and coverage, and the slab's size wasn't varied for this case."], "values": [{"quantity": "desorption energy", "definition": "The energy that it takes to break the In–C bond and carry the radical to the gas, with the surface relaxed before and after. No path between the two was calculated.", "eV": {"r²SCAN+rVV10": 0.98, "HSE06-D3(BJ)": 1.09, "rev-vdW-DF2": 1.06, "RPBE": 0.64}, "agreement": "The slab's 3 methods with dispersion agree on the sign, and span 0.11 eV, or 11% of r²SCAN+rVV10's value. RPBE, without dispersion, has the same sign as r²SCAN+rVV10."}], "states": {"about": "All of these are r²SCAN+rVV10's, unless a key names another method. An atom's number is its place in the cell, and a bonded neighbour is any atom within about 1.3 times the sum of the covalent radii, which at a saddle can be a mere contact. Atoms' moments are Hirshfeld's. A slab's gap and edges are those of the whole thin slab at its k-points, surface states and underside included, so they aren't the material's own. Those points omit Γ, so they can overstate even the slab's gap, and serve only to compare states. Where a molecule has no bound empty level, its LUMO is a state of its box. The dipole is the whole cell's, and is positive where its positive end is on top.", "each": [{"state": "the surface before", "formula": "In₃₀Sb₃₀C₂H₁₇", "forms_relaxed_by_dft": 2, "bonded_neighbours_Å": {"In8": "C73 2.19, Sb4 2.82, Sb20 2.85, Sb5 2.96", "C73": "H78 1.09, H79 1.09, C74 1.52, In8 2.19"}, "bader_charges_e": {"In8": 0.73, "C73": -0.3}, "moments_muB": {"cell": 1.0, "Sb5": 0.66}, "gap_eV": {"r²SCAN+rVV10": 0.58, "HSE06-D3(BJ)": 0.87}, "band_edges_from_the_vacuum_eV": {"r²SCAN+rVV10": {"highest_filled": -4.97, "lowest_empty": -4.39}, "HSE06-D3(BJ)": {"highest_filled": -5.1, "lowest_empty": -4.23}}, "dipole_e_Å": 0.28, "positions_Å": "Sb4 2.27 4.51 16.98; Sb5 6.78 4.99 16.48; In8 4.26 6.51 16.78; Sb20 4.61 7.98 14.36; C73 4.59 7.72 18.57; C74 4.72 6.88 19.83; H78 5.49 8.32 18.38; H79 3.74 8.41 18.62"}, {"state": "the surface after", "formula": "In₃₀Sb₃₀H₁₂", "forms_relaxed_by_dft": 2, "bonded_neighbours_Å": {"In8": "Sb20 2.80, Sb5 2.81, Sb4 2.81"}, "bader_charges_e": {"In8": 0.47}, "gap_eV": {"r²SCAN+rVV10": 1.45, "HSE06-D3(BJ)": 1.76}, "band_edges_from_the_vacuum_eV": {"r²SCAN+rVV10": {"highest_filled": -5.04, "lowest_empty": -3.59}, "HSE06-D3(BJ)": {"highest_filled": -5.16, "lowest_empty": -3.4}}, "dipole_e_Å": 0.25, "positions_Å": "Sb4 2.31 4.54 16.92; Sb5 6.92 4.54 16.92; In8 4.62 5.92 16.10; Sb20 4.61 8.07 14.31"}, {"state": "C₂H₅ in the gas", "formula": "C₂H₅", "bonded_neighbours_Å": {"C1": "H6 1.08, H7 1.08, C2 1.48"}, "bader_charges_e": {"C1": -0.07}, "moments_muB": {"molecule": 1.0, "C1": 0.74}, "homo_lumo_gap_eV": {"r²SCAN+rVV10": 3.42, "HSE06-D3(BJ)": 4.01}}]}, "run_times": ["relaxations with the learned potential PET-MAD and D3(BJ), 2 runs (72 to 79 atoms): 26 to 64 s each on 8 vCPUs (AMD EPYC, Intel Xeon).", "r²SCAN+rVV10 relaxation in our DFT code, with the learned potential PET-MAD choosing the steps, 4 runs (72 to 79 atoms): 97 to 1,004 s each on 16 vCPUs (AMD EPYC, Intel Xeon).", "r²SCAN+rVV10 single point in our DFT code, with a search for lower electronic states, 4 runs (72 to 79 atoms): 149 to 316 s each on 16 vCPUs (AMD EPYC, AMD EPYC 9755, Intel Xeon).", "rev-vdW-DF2 single point in our DFT code, with a search for lower electronic states, 2 runs (72 to 79 atoms): 177 to 286 s each on 16 vCPUs (Intel Xeon).", "RPBE single point in our DFT code, with a search for lower electronic states, 2 runs (72 to 79 atoms): 241 to 258 s each on 16 vCPUs (Intel Xeon).", "HSE06-D3(BJ) single point in our DFT code, with a search for lower electronic states, 2 runs (72 to 79 atoms): 28 to 30 s each on one H100.", "ωB97M-V single point in our DFT code, with a search for lower electronic states (72 atoms): 90 s on one H100.", "r²SCAN+rVV10 relaxation of a molecule in our DFT code, with the learned potential PET-MAD choosing the steps (7 atoms): 41 s on 8 vCPUs (AMD EPYC).", "r²SCAN+rVV10 single point of a molecule in our DFT code, with a search for lower electronic states (7 atoms): 25 s on 8 vCPUs (AMD EPYC).", "rev-vdW-DF2 single point of a molecule in our DFT code, with a search for lower electronic states (7 atoms): 16 s on 8 vCPUs (AMD EPYC).", "RPBE single point of a molecule in our DFT code, with a search for lower electronic states (7 atoms): 10 s on 8 vCPUs (AMD EPYC).", "HSE06-D3(BJ) single point of a molecule in our DFT code, with a search for lower electronic states (7 atoms): 13 s on 8 vCPUs (AMD EPYC).", "ωB97M-V single point of a molecule in our DFT code, with a search for lower electronic states (7 atoms): 29 s on 8 vCPUs (AMD EPYC)."]}